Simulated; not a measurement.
{"step": "SiH3N(CH3)2* → SiH2N(CH3)2* + H*", "covered_by": "PF3*, 2 in the cell, or 1.7 a nm²", "face": "NiSi₂(111)", "about": "Part of a network of reactions for the thermal atomic layer deposition of NiSi2 on itself. The slab was cut from the crystal at rev-vdW-DF2's lattice (a = 5.437 Å), and is 10.9 Å thick, with its lowest 50% of atoms held and Si outermost. In rev-vdW-DF2 it had the lowest surface energy of 18 endings of 9 low-index faces that aren't polar, each in its smallest cell, at chemical potentials midway between those of the film's equilibria with its two neighbouring solids. In rev-vdW-DF2's tests of this slab with Cl, CO and an adatom, a finer k-mesh than the energies' moved an energy of adsorption by up to 0.02 eV (2.5%), a wider cell (where the site was the same) by 0.009 eV (1.1%), and more held layers by 0.01 eV (1.2%), where the percentages are of those energies' mean size.", "method": "Plane-wave PAW DFT in our DFT code. rev-vdW-DF2 made the structures and vibrations, from starts that learned potentials proposed, and r²SCAN+rVV10, optB88-vdW and RPBE are single points on those structures. optB88-vdW is close kin to rev-vdW-DF2, so their agreement shows little. RPBE has no dispersion, so it binds large fragments too weakly, to the slab and to each other. A star marks what is adsorbed. Energies are electronic, with no zero-point energy unless they say so. PET-MAD ran with D3 dispersion. The slab is Ni36Si72, with its lowest 54 atoms held, in a cell of 1.15 nm² by 27.5 Å, with a dipole correction. Its k-mesh is 2×2 shifted for structures and 3×3 shifted for energies, which are extrapolated from a Gaussian smearing of 0.2 eV. Each energy had a search for lower electronic states. rev-vdW-DF2's also tested for a magnet, and the other methods have spin only where it found one. In a bond or a structure the slab's atoms are marked (s) and the layer's (l), and z is from the slab's highest atom under the layer alone. Atoms count as bonded within 1.22 times the sum of their covalent radii plus 0.1 Å, and hollows of different stacking aren't told apart. Wavenumbers are with the slab held still, so by the reduced mass the stretch of a bond to one of its atoms is too low, by up to about half where that atom is much the lighter. The layer is held still too, so the stretch of a heavy atom's bond to one of its light atoms can be several times too low. The layer's copies are spectators, and whatever the equation names is added to them. Every structure has that same count, which stay whole on the slab but are arranged anew, and its energy is taken against the layer alone, as its own search arranged it, which needn't be the lowest way. What is added can squeeze the spectators into the rest of a small cell, which can cost more than on a wide face at this coverage. Only a metal atom that is added, bare or in a complex, may bond to spectators, and not if one of its ligands is their like. Any other bond to one counts as another species, and so as another step. Whether such a layer would form, or last at a process's temperature, isn't tested here. Each reactant and product is at its lowest found, in a cell of its own with the whole layer. But SiH3N(CH3)2* was sought by landing the free molecule, so a lower form may lie behind a barrier. A path may pass through such a form, and the values still count from the given one.", "the_layer_alone_in_rev-vdW-DF2": {"copies_by_their_bonds": {"P to 1 Si": 2}}, "search": "The learned potential PET-MAD began 18 scans and 40 guesses with the bonds half made, tried tops in 80 further arrangements of the spectators, and refined the lowest. DFT tried 3 of its lowest paths, and a lower one may exist. Moves between sites, of the spectators too, are taken to be faster than the step.", "known_errors": ["Against 15 barriers of small molecules on Ru, Rh, Ir and NiAl, derived from measurements (three are those of functionals that match molecular beams, one of them RPBE), the mean absolute error was 0.41 eV (46% of the mean size) in rev-vdW-DF2, 0.50 (55%) in r²SCAN+rVV10, 0.35 (39%) in optB88-vdW and 0.16 (18%) in RPBE. On average rev-vdW-DF2 put the 7 from the gas 0.56 eV (77%) too low, the 5 splittings on the surface 0.29 eV (31%) too low and the 3 recombinations 0.28 eV (22%) too high. In rev-vdW-DF2, 29 differences between them of over 0.2 eV (0.87 on average) were 58% off, and 86% had the right sign. So rev-vdW-DF2 missed our pass mark (0.2 eV and 25%, with differences under 50% off and 85% right in sign). RPBE met it. Trends between faces are barely tested. No measured case had a halogen, a precursor or a large ligand, or was on Mo or a silicide.", "That check is of clean faces. Among spectators only two values were checked, water's binding among O on Ru and CO's barrier to burning among O on Rh (with 0.44 of a layer, against the measured 0.5), and the mean absolute error was 0.18 eV (20% of the mean size) in rev-vdW-DF2, 0.33 (37%) in r²SCAN+rVV10, 0.18 (21%) in optB88-vdW and 0.27 (30%) in RPBE. These are too few for a pass.", "A lower arrangement may exist. A fragment that is no step's reactant has seldom had such a start.", "Of 161 random states and tops on covered faces, a search twice as long from another seed found one lower by over 0.1 eV for 29 (18%), by 1.12 eV at most, and only a higher one for 25. It found one for 1 of the 2 that had none.", "In 14 random cases with no spin in the narrower cells, VASP's r²SCAN+rVV10 gave the saddles' heights over their two ends within 0.008 eV of this program's on average (1.0% of their mean size), and 0.04 eV at worst."], "outcome": "The top is a saddle that was converged on DFT's forces, with a negative curvature along its mode. DFT relaxations from its two sides gave the structures before and after it. Those could stop at 0.05 eV/Å, so either may be a shelf and no true minimum.", "top_above_the_reactants_eV": {"covered": {"r²SCAN+rVV10": 0.35, "optB88-vdW": 0.66, "RPBE": 0.5}, "clean": {"rev-vdW-DF2": 0.28, "r²SCAN+rVV10": 0.29, "optB88-vdW": 0.33, "RPBE": 0.32}}, "top_above_the_free_molecule_eV": {"covered": {"r²SCAN+rVV10": -0.87, "optB88-vdW": -0.81, "RPBE": 0.42, "signs": "differ, but only by RPBE's"}, "clean": {"rev-vdW-DF2": -0.65, "r²SCAN+rVV10": -0.77, "optB88-vdW": -0.64, "RPBE": 0.48}}, "rise_of_the_top_from_the_clean_face_eV": {"r²SCAN+rVV10": -0.1, "optB88-vdW": -0.17, "RPBE": -0.06, "signs": "agree"}, "rates": {"about": "By transition-state theory, at kT/h over the highest in free energy of the top and the two sides, with no tunnelling, diffusion or count of equivalent paths. Where two fragments meet, a constant is per site, and is to be multiplied by both coverages. The adsorbate's atoms vibrate harmonically on a rigid slab, with imaginary modes and those under 50 cm⁻¹ raised to that, which understates the entropy of what is loosely bound. They leave out the layer's own vibrations and the entropy of its arrangements. The products apart have no energy here, so no rise to them is counted.", "°C": [200, 300, 400], "forward": {"rev-vdW-DF2_zero_point_change_to_the_top_eV": -0.06, "rev-vdW-DF2_prefactor_over_the_top_at_300_°C_per_s": "8.8e+11", "log10_rate_constant_per_s": {"rev-vdW-DF2": [6.8, 7.7, 8.3], "r²SCAN+rVV10": [8.8, 9.4, 9.8], "optB88-vdW": [5.6, 6.7, 7.5], "RPBE": [7.2, 8.1, 8.6], "range": [3.2, 2.7, 2.3], "range_without_RPBE": [3.2, 2.7, 2.3]}}, "from_the_gas": {"about": "Of an ideal gas that is trapped at every collision, and then either leaves or takes this step, on 15 sites a nm². It assumes a free way to where the path begins, which may be a ready hole in the layer, so the real chance may be orders of magnitude lower.", "collisions_per_site_and_s_at_10_Pa": [9300.0, 8500.0, 7800.0], "log10_chance_per_collision_if_the_way_in_is_free": {"rev-vdW-DF2": [0.0, -0.1, -0.6], "r²SCAN+rVV10": [0.0, 0.0, -0.3], "optB88-vdW": [0.0, -0.1, -0.5], "RPBE": [-11.1, -10.2, -9.6], "range": [11.1, 10.2, 9.3], "range_without_RPBE": [0.0, 0.1, 0.3]}}}, "in_rev-vdW-DF2": {"apart": {"SiH3N(CH3)2*": "N to 1 Si", "H*": "H to 1 Si"}, "along_the_path": {"before": {"eV_against_the_top_on_the_structures_mesh": -0.3, "parting_Si10–H11_Å": 1.49, "bonded": "N to 1 Si"}, "top": {"eV_against_the_top_on_the_structures_mesh": 0.0, "parting_Si10–H11_Å": 1.6, "bonded": "N to 1 Si; Si to 1 Si"}, "after": {"eV_against_the_top_on_the_structures_mesh": -0.77, "parting_Si10–H11_Å": 3.47, "bonded": "N to 1 Si; Si to 1 Si; H to 1 Si"}}, "at_the_top": {"bonds_to_the_slab_Å": {"N5–Si(s)": [1.97], "Si10–Si(s)": [2.64]}, "own_bonds_Å": {"C1–N5": 1.49, "N5–C6": 1.49, "N5–Si10": 1.92, "Si10–H11": 1.6, "Si10–H12": 1.51, "Si10–H13": 1.51}, "bader_charge_e": -0.34, "bader_charges_e": {"C1": 0.28, "N5": -1.48, "C6": 0.27, "Si10": 2.26}, "work_function_eV": {"the_layer_alone": 4.33, "with_it": 3.98}, "wavenumbers_cm-1": "54 95 116 154 212 225 259 276 309 323 430 455 499 611 740 800 815 877 988 1003 1079 1101 1148 1198 1344 1381 1406 1418 1426 1438 1444 2020 2046 2925 2927 2996 3001 3010 3037", "to_the_nearest_spectators_Å": ["H13–F(l) 2.88", "Si10–F(l) 4.09"], "structure_Å": "C1 0.00 0.00 2.63; H2 -0.11 0.09 3.72; H3 1.07 0.04 2.36; H4 -0.42 -0.96 2.29; N5 -0.72 1.13 1.97; C6 -0.25 2.41 2.56; H7 -0.71 3.26 2.04; H8 -0.54 2.45 3.62; H9 0.85 2.48 2.47; Si10 -2.62 0.92 2.11; H11 -2.51 -0.49 1.36; H12 -2.82 0.35 3.49; H13 -2.91 2.38 2.32; Si(s) -0.45 1.13 0.02; Si(s) -4.28 1.07 0.07; F(l) -5.23 3.91 3.09; F(l) -6.24 -0.79 2.99"}}, "doubts": ["The barrier to getting through the layer from the gas has no estimate here, and may be what limits this step.", "Some of these results are doubtful; see the notes after them."], "notes_on_the_results": {"doubts": ["In rev-vdW-DF2 1 of 5 starts of SiH3N(CH3)2* didn't stay as they were. The lowest of those bonded to a spectator, or changed or pushed off one, 0.11 eV below the given state, which may be short-lived.", "In rev-vdW-DF2 2 of 5 starts of H* didn't stay as they were. The lowest of those bonded to a spectator, or changed or pushed off one, 0.22 eV below the given state, which may be short-lived.", "On a rigid slab the saddle has no imaginary mode, so its lowest one is left out of the rates."]}, "run_times": ["a search for a fragment's layers with the learned potential PET-MAD (144 atoms): 3,262 s on 16 vCPUs (AMD EPYC).", "anneals by molecular dynamics, and relaxations with a learned potential, and not DFT (116 atoms): 118 s on one shared H100.", "relaxations with a learned potential, and not DFT (116 atoms): 2 s on one shared H100.", "rev-vdW-DF2 relaxation of a slab in our DFT code, 4 runs (116 atoms): 98 to 170 s each on 16 vCPUs (AMD EPYC).", "rev-vdW-DF2 single point on a slab in our DFT code, with a search for lower electronic states, 3 runs (116 to 129 atoms): 38 to 652 s each on 16 vCPUs (AMD EPYC, Intel Xeon).", "a search for a fragment's poses with the learned potential PET-MAD (121 atoms): 1,033 s on 16 vCPUs (AMD EPYC).", "a search for a step's saddles with the learned potential PET-MAD, 2 runs (121 to 129 atoms): 1,225 to 3,054 s each on 16 vCPUs (AMD EPYC, Intel Xeon).", "a search for a fragment's poses among spectators with the learned potential PET-MAD (129 atoms): 774 s on 16 vCPUs (Intel Xeon).", "rev-vdW-DF2 search for a saddle and its ends in our DFT code, with the learned potential PET-MAD choosing the steps (129 atoms): 1,316 s on 16 vCPUs (AMD EPYC).", "r²SCAN+rVV10 single point on a slab in our DFT code, with a search for lower electronic states, 2 runs (116 to 129 atoms): 237 to 989 s each on 16 vCPUs (AMD EPYC, Intel Xeon).", "optB88-vdW single point on a slab in our DFT code, with a search for lower electronic states, 2 runs (116 to 129 atoms): 80 to 247 s each on 16 vCPUs (AMD EPYC, Intel Xeon).", "RPBE single point on a slab in our DFT code, with a search for lower electronic states, 2 runs (116 to 129 atoms): 62 to 171 s each on 16 vCPUs (AMD EPYC, Intel Xeon).", "rev-vdW-DF2 force constants of an adsorbate by finite differences in our DFT code, 3 runs (129 atoms): 679 to 876 s each on 16 vCPUs (AMD EPYC, Intel Xeon)."]}